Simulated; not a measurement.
{"series": "recombinative desorption, as the site changes (reaction: H* + H* → H₂(g); crystal: Si₀.₅Ge₀.₅; face: (001)-2×1; cover of the other sites: none; strain: that of growth on Si)", "what_changes": "the site", "about": "These values are gathered from the members' own records, and the series may have further members that aren't given here. A pair of members is compared in the methods that have both. The methods disagree on it if two put it in opposite orders, each by more than any stated margin, and it's otherwise too close to tell if one is within that margin. Signs are counted likewise. A percentage is null where the mean size is within the margin. Agreement between methods doesn't show that they're right.", "quantities": [{"quantity": "the barrier from the lowest earlier minimum on the surface to the saddle, in eV", "methods_and_checks": ["Plane-wave PAW DFT on slabs in the DFT code, with no zero-point terms. A learned potential proposed the structures, r²SCAN+rVV10 converged them, and any other method is a single point on those. This sort of step missed our check against measurements. Against 6 measured barriers to the desorption of H₂ from Si, Ge and diamond, and of HCl and HBr from Ge, with zero-point terms added and the lowest of our mechanisms for each, r²SCAN+rVV10 was off by 0.33 eV on average (15% of their mean size), and too high in 4. On the same structures the error was 0.34 eV (15%) in HSE06-D3(BJ), 0.43 eV (19%) in rev-vdW-DF2, 0.49 eV (21%) in RPBE. Of 8 differences over 0.3 eV between those cases, r²SCAN+rVV10 had the right sign in 8, and was off by 0.63 eV (39%) on average. Most of the references rest on desorption peaks with an assumed prefactor, and are uncertain by about 15%. The largest misses, on diamond, are each for one mechanism. RPBE has no dispersion term, so can put a state that dispersion binds, as it does a large adsorbed molecule, far too high. The methods' agreement is therefore also counted without it."], "members": [{"member": "at neighbouring atoms of two dimers in one row (Si–H and Si–H)", "note": "Its own record lists a doubt. The program warned of one of its states in HSE06-D3(BJ).", "r²SCAN+rVV10": 2.67, "HSE06-D3(BJ)": 2.77, "rev-vdW-DF2": 2.16, "RPBE": 2.16}, {"member": "at the two atoms of one dimer (Si–H and Si–H)", "r²SCAN+rVV10": 2.47, "HSE06-D3(BJ)": 2.42, "rev-vdW-DF2": 2.29, "RPBE": 2.3}], "agreement": {"margin": 0.03, "all methods but RPBE": {"on_each_member's_sign": {"agree": 2, "disagree": 0}, "on_each_pair's_order": {"agree": 0, "disagree": 1}}, "all methods": {"on_each_member's_sign": {"agree": 2, "disagree": 0}, "on_each_pair's_order": {"agree": 0, "disagree": 1}}, "HSE06-D3(BJ) against r²SCAN+rVV10": {"on_each_member's_sign": {"agree": 2, "disagree": 0}, "on_each_pair's_order": {"agree": 1, "disagree": 0}, "mean_difference": 0.025, "mean_absolute_difference_as_percent_of_the_mean_size": 2.9, "mean_absolute_difference_in_changes_between_members_as_percent_of_their_mean_size": 75.0}, "rev-vdW-DF2 against r²SCAN+rVV10": {"on_each_member's_sign": {"agree": 2, "disagree": 0}, "on_each_pair's_order": {"agree": 0, "disagree": 1}, "mean_difference": -0.345, "mean_absolute_difference_as_percent_of_the_mean_size": 13.4, "mean_absolute_difference_in_changes_between_members_as_percent_of_their_mean_size": 165.0}, "RPBE against r²SCAN+rVV10": {"on_each_member's_sign": {"agree": 2, "disagree": 0}, "on_each_pair's_order": {"agree": 0, "disagree": 1}, "mean_difference": -0.34, "mean_absolute_difference_as_percent_of_the_mean_size": 13.2, "mean_absolute_difference_in_changes_between_members_as_percent_of_their_mean_size": 170.0}}}, {"quantity": "the largest rise on the whole way from the reactants to the products, any desorption included, in eV", "methods_and_checks": ["Plane-wave PAW DFT on slabs in the DFT code, with no zero-point terms. A learned potential proposed the structures, r²SCAN+rVV10 converged them, and any other method is a single point on those. This sort of step missed our check against measurements. Against 6 measured barriers to the desorption of H₂ from Si, Ge and diamond, and of HCl and HBr from Ge, with zero-point terms added and the lowest of our mechanisms for each, r²SCAN+rVV10 was off by 0.33 eV on average (15% of their mean size), and too high in 4. On the same structures the error was 0.34 eV (15%) in HSE06-D3(BJ), 0.43 eV (19%) in rev-vdW-DF2, 0.49 eV (21%) in RPBE. Of 8 differences over 0.3 eV between those cases, r²SCAN+rVV10 had the right sign in 8, and was off by 0.63 eV (39%) on average. Most of the references rest on desorption peaks with an assumed prefactor, and are uncertain by about 15%. The largest misses, on diamond, are each for one mechanism. RPBE has no dispersion term, so can put a state that dispersion binds, as it does a large adsorbed molecule, far too high. The methods' agreement is therefore also counted without it."], "members": [{"member": "at neighbouring atoms of two dimers in one row (Si–H and Si–H)", "note": "Its own record lists a doubt. The program warned of one of its states in HSE06-D3(BJ).", "r²SCAN+rVV10": 2.67, "HSE06-D3(BJ)": 2.77, "rev-vdW-DF2": 2.16, "RPBE": 2.16}, {"member": "at the two atoms of one dimer (Si–H and Si–H)", "r²SCAN+rVV10": 2.47, "HSE06-D3(BJ)": 2.42, "rev-vdW-DF2": 2.29, "RPBE": 2.3}], "agreement": {"margin": 0.03, "all methods but RPBE": {"on_each_member's_sign": {"agree": 2, "disagree": 0}, "on_each_pair's_order": {"agree": 0, "disagree": 1}}, "all methods": {"on_each_member's_sign": {"agree": 2, "disagree": 0}, "on_each_pair's_order": {"agree": 0, "disagree": 1}}, "HSE06-D3(BJ) against r²SCAN+rVV10": {"on_each_member's_sign": {"agree": 2, "disagree": 0}, "on_each_pair's_order": {"agree": 1, "disagree": 0}, "mean_difference": 0.025, "mean_absolute_difference_as_percent_of_the_mean_size": 2.9, "mean_absolute_difference_in_changes_between_members_as_percent_of_their_mean_size": 75.0}, "rev-vdW-DF2 against r²SCAN+rVV10": {"on_each_member's_sign": {"agree": 2, "disagree": 0}, "on_each_pair's_order": {"agree": 0, "disagree": 1}, "mean_difference": -0.345, "mean_absolute_difference_as_percent_of_the_mean_size": 13.4, "mean_absolute_difference_in_changes_between_members_as_percent_of_their_mean_size": 165.0}, "RPBE against r²SCAN+rVV10": {"on_each_member's_sign": {"agree": 2, "disagree": 0}, "on_each_pair's_order": {"agree": 0, "disagree": 1}, "mean_difference": -0.34, "mean_absolute_difference_as_percent_of_the_mean_size": 13.2, "mean_absolute_difference_in_changes_between_members_as_percent_of_their_mean_size": 170.0}}}, {"quantity": "the reaction energy, in eV", "methods_and_checks": ["Plane-wave PAW DFT on slabs in the DFT code, with no zero-point terms. A learned potential proposed the structures, r²SCAN+rVV10 converged them, and any other method is a single point on those. This sort of step missed our check against measurements. Against 6 measured barriers to the desorption of H₂ from Si, Ge and diamond, and of HCl and HBr from Ge, with zero-point terms added and the lowest of our mechanisms for each, r²SCAN+rVV10 was off by 0.33 eV on average (15% of their mean size), and too high in 4. On the same structures the error was 0.34 eV (15%) in HSE06-D3(BJ), 0.43 eV (19%) in rev-vdW-DF2, 0.49 eV (21%) in RPBE. Of 8 differences over 0.3 eV between those cases, r²SCAN+rVV10 had the right sign in 8, and was off by 0.63 eV (39%) on average. Most of the references rest on desorption peaks with an assumed prefactor, and are uncertain by about 15%. The largest misses, on diamond, are each for one mechanism. RPBE has no dispersion term, so can put a state that dispersion binds, as it does a large adsorbed molecule, far too high. The methods' agreement is therefore also counted without it."], "members": [{"member": "at neighbouring atoms of two dimers in one row (Si–H and Si–H)", "note": "Its own record lists a doubt.", "r²SCAN+rVV10": 1.77, "HSE06-D3(BJ)": 1.7, "rev-vdW-DF2": 1.49, "RPBE": 1.31}, {"member": "at the two atoms of one dimer (Si–H and Si–H)", "r²SCAN+rVV10": 2.0, "HSE06-D3(BJ)": 1.94, "rev-vdW-DF2": 1.68, "RPBE": 1.53}], "agreement": {"margin": 0.03, "all methods but RPBE": {"on_each_member's_sign": {"agree": 2, "disagree": 0}, "on_each_pair's_order": {"agree": 1, "disagree": 0}}, "all methods": {"on_each_member's_sign": {"agree": 2, "disagree": 0}, "on_each_pair's_order": {"agree": 1, "disagree": 0}}, "HSE06-D3(BJ) against r²SCAN+rVV10": {"on_each_member's_sign": {"agree": 2, "disagree": 0}, "on_each_pair's_order": {"agree": 1, "disagree": 0}, "mean_difference": -0.065, "mean_absolute_difference_as_percent_of_the_mean_size": 3.4, "mean_absolute_difference_in_changes_between_members_as_percent_of_their_mean_size": 4.3}, "rev-vdW-DF2 against r²SCAN+rVV10": {"on_each_member's_sign": {"agree": 2, "disagree": 0}, "on_each_pair's_order": {"agree": 1, "disagree": 0}, "mean_difference": -0.3, "mean_absolute_difference_as_percent_of_the_mean_size": 15.9, "mean_absolute_difference_in_changes_between_members_as_percent_of_their_mean_size": 17.4}, "RPBE against r²SCAN+rVV10": {"on_each_member's_sign": {"agree": 2, "disagree": 0}, "on_each_pair's_order": {"agree": 1, "disagree": 0}, "mean_difference": -0.465, "mean_absolute_difference_as_percent_of_the_mean_size": 24.7, "mean_absolute_difference_in_changes_between_members_as_percent_of_their_mean_size": 4.3}}}]}